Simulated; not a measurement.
{"formula": "ScCo6Ge6", "space_group": "P-62m", "property": "a calculation that gave no result", "of": {"calculation": "a swap", "settings": {"elements": "metals"}}, "method": {"name": "a swap, for the crystal as relaxed in r²SCAN", "program": "dft"}, "notes": ["The remaining notes are on the crystal's structure and ground state.", "r²SCAN puts the magnetic metals Cr, Fe and Co too low in energy beside many of their compounds, so one that has been made can seem unstable, most of all where that element is among its competing phases."], "caution": "The crystal's structure or ground state is in some doubt; see the notes after the results.", "structure": {"cell": {"a": 5.004, "c": 7.693}, "sites": [["Sc", "1a", 0, 0, 0], ["Co", "6i", 0.4746, 0, 0.2495], ["Ge", "2c", "1/3", "2/3", 0], ["Ge", "2d", "1/3", "2/3", 0.5], ["Ge", "2e", 0, 0, 0.3407]], "relaxed_in": "r²SCAN", "starting_structure": "a calculated one from the Materials Project"}, "ground_state": {"method": "r²SCAN", "program": "dft", "energy_above_hull_meV_per_atom": 31, "magnetic_order": "antiferromagnetic"}, "notes_on_the_results": {"notes": ["It was stopped before it finished.", "The remaining notes are on the crystal's structure and ground state.", "The crystal's relaxation began in space group P6/mmm with 13 atoms in the primitive cell, and didn't keep that symmetry.", "DFT often gives a metal weak moments that the real one lacks, so this one's may not be real."]}, "run_times": {"this_calculation": ["The learned potential PET-OMat, relaxations of a supercell with an antisite pair (104 atoms, 15 defect positions): 99 s on 16 vCPUs (AMD EPYC).", "r²SCAN relaxation in a fixed cell, with its SCF unconverged, 5 runs (104 atoms, 16 k-points, spin-polarised): 2.8 to 4.1 h each on 16 vCPUs (Intel Xeon), summing to 16 h.", "r²SCAN relaxation in a fixed cell, 10 runs (104 atoms, 16 k-points, spin-polarised): from 7.1 min (6 steps) to 1.9 h (9 steps) on 16 vCPUs, summing to 9.6 h.", "r²SCAN single point, 19 runs (spin-polarised): from 2.3 min (26 atoms, 64 k-points) to 24 min (104 atoms, 16 k-points) on 16 vCPUs, summing to 3.9 h.", "r²SCAN relaxation in a fixed cell, unfinished, 2 runs (104 atoms, 16 k-points, spin-polarised): 5.0 h each on 16 vCPUs (Intel Xeon).", "r²SCAN relaxation in a fixed cell, out of memory, 4 runs (104 atoms, 16 k-points, spin-polarised): 5 to 6 s each on 32 vCPUs (Intel Xeon), summing to 21 s.", "Together these used 627 vCPU-hours."]}}